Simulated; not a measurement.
{"formula": "Ag3CuF6", "space_group": "P2_1/c", "property": "electronic permittivity and Born charges", "method": {"name": "HSE06 perturbation theory, with the ions held, on the structure from r²SCAN, in its magnetic order and averaged over that order's domains", "program": "dft", "known_error": "In our tests of HSE06 on 15 magnetic insulators, beside four in which it gave no value or didn't finish, the electronic permittivity was typically 6% from the measured one, and no crystal's mean error was much over 10%, except in two compounds of Eu, whose values were 20 and 51% too high."}, "notes": ["The indices and the reflectance, at normal incidence, hold well below the gap and above the vibrations, and the polarisability is by Clausius and Mossotti's relation. A single permittivity is a mean over directions, and the single index and the reflectance follow from the mean electronic permittivity. The principal indices are listed lowest first, and the birefringence is their spread.", "Tensors have x along a and y in the plane of a and b, and a Born tensor is that of the atom at its site's listed position, with a row for each direction of the field. An element's sites are numbered in the structure's order.", "The structure's stability wasn't tested in HSE06.", "The remaining notes are on the crystal's structure and ground state.", "r²SCAN can choose the wrong magnetic order, or give one to a crystal that really has none."], "caution": "Some of these results are doubtful; see the notes after them.", "structure": {"cell": {"a": 5.666, "b": 5.894, "c": 9.676, "beta": 123.96}, "sites": [["Ag", "2a", 0, 0, 0], ["Ag", "4e", 0.2226, 0.0597, 0.7472], ["Cu", "2d", 0.5, 0, 0.5], ["F", "4e", 0.1752, 0.1744, 0.4522], ["F", "4e", 0.2715, 0.7294, 0.4334], ["F", "4e", 0.3903, 0.0477, 0.2754]], "relaxed_in": "r²SCAN", "starting_structure": "a calculated one from the Open Quantum Materials Database"}, "values": {"electronic_permittivity": 5.2, "refractive_index": 2.28, "principal_refractive_indices": [2.194, 2.282, 2.361], "birefringence": 0.167, "reflectance_below_the_gap": 0.152, "electronic_polarisability_Å3_per_formula_unit": 18.7, "electronic_permittivity_tensor": [[5.19, 0, 0.09], [0, 5.57, 0], [0.09, 0, 4.83]], "born_charges_e": [{"site": "Ag1", "mean": 1.23, "tensor": [[1.23, -0.28, 0.33], [0.15, 1.14, 0.14], [-0.27, -0.11, 1.31]]}, {"site": "Ag2", "mean": 1.41, "tensor": [[1.45, 0.09, 0.08], [-0.01, 1.42, 0.07], [0.01, 0.13, 1.35]]}, {"site": "Cu", "mean": 2.75, "tensor": [[2.79, 0.3, 0.46], [-0.2, 2.73, -0.29], [-0.23, -0.22, 2.72]]}, {"site": "F1", "mean": -1.13, "tensor": [[-1.55, 0.21, -0.32], [0.6, -0.97, 0.39], [-0.08, 0.02, -0.87]]}, {"site": "F2", "mean": -1.15, "tensor": [[-1.0, -0.51, -0.34], [-0.39, -1.59, -0.36], [-0.22, -0.25, -0.85]]}, {"site": "F3", "mean": -1.12, "tensor": [[-0.91, 0.04, 0.19], [0.07, -0.8, 0.18], [0.53, 0.32, -1.65]]}]}, "ground_state": {"method": "r²SCAN", "program": "dft", "energy_above_hull_meV_per_atom": 0, "magnetic_order": "antiferromagnetic"}, "notes_on_the_results": {"notes": ["Where the gap without exact exchange is narrow or closed, as it is here, HSE06's electronic permittivity can be far off.", "The remaining notes are on the crystal's structure and ground state.", "Without a U, the gap in r²SCAN of a compound with moments on an open d shell can be several times too narrow."]}, "run_times": {"this_property": ["HSE06 single point (40 atoms, 16 k-points, spin-polarised): 3.1 min on 16 vCPUs (Intel Xeon).", "HSE06 DFPT permittivity and Born charges with their ground state (40 atoms, 16 k-points, further k-points of its own for the field's response, spin-polarised): 64 min on 32 vCPUs (Intel Xeon).", "Together these used 35 vCPU-hours."]}}